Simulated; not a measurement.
{"property": "capture of carriers at a defect's level", "host": "zinc-blende GaAs", "formula": "GaAs", "space_group": "F-43m", "defect": "B on a site of Ga next to Ga on a site of As", "symbol": "B_Ga–Ga_As", "level": "(0/-1)", "series": ["Capture at the levels of B_Ga–Ga_As in zinc-blende GaAs", "Capture at the (0/-1) level of B_Ga in zinc-blende GaAs, alone and with a neighbouring defect", "Capture at the (0/-1) level of Ga_As in zinc-blende GaAs, alone and with a neighbouring defect"], "method": "Every value is calculated by DFT, and not measured, in our plane-wave PAW DFT code. Each is under its method's name: the screened hybrid HSE06; DD-r²SCAN, which is r²SCAN with a share of 1/ε∞ = 0.086 of unscreened exact exchange; the middle-range hybrid HISS; or plain r²SCAN, whose gap is too narrow. The cell has 216 sites, on r²SCAN's lattice, with one mean-value k-point and smooth cutoffs centred on 300 eV (HSE06 and HISS) and 360 eV (DD-r²SCAN and r²SCAN). The defect's runs and the band edges take large frozen cores for As. Each charge's start came from a search of many sites, shapes and spins in r²SCAN and HSE06, on an earlier build. HSE06 relaxed those starts. To find two states that a downhill path joins, one charge's structure is then given the other charge and relaxed. Each method relaxed both states at those spins, and followed each along the line through the minima, with closed shells kept unpolarised. Lower electronic states were searched for at both minima's structures, and not at the other points. The points take a looser SCF tolerance than the default, which moved a test's energy by under 0.2 meV. Where the carrier leaves its orbital on the defect, the difference of the two curves is extended as a straight line. Levels have Kumagai and Oba's correction (Phys. Rev. B 89, 195205), and count from that method's own band edges. The ions beyond the cell are added, as a second vibration that a point charge displaces, to the relaxation energies, Huang–Rhys factors, light, barriers and cross-sections. Cross-sections follow Alkauskas, Yan and Van de Walle (Phys. Rev. B 90, 075202), on each method's anharmonic curves. All take HSE06's electron–phonon coupling with the bands within 26 meV of the edge, uncorrected for the cell's charge, and a point charge's Sommerfeld factor at HSE06's harmonic mean mass. That analysis is by our own code. There is no spin–orbit coupling, dispersion term, vibrational entropy or narrowing of the gap by vibrations.", "lab_check": {"result": "This kind missed most of the marks that were set before it was compared with measurements. Only its levels passed. The figures are HSE06's, mostly for Si, Ge and GaN, and no gate oxide or silicon nitride was checked.", "levels": "Passed in HSE06 and DD-r²SCAN, and missed in the other two. 55 of 57 were found, and missed by 0.13 eV on average (10% of the gap), and by up to 0.67. DD-r²SCAN's missed by 0.13, HISS's by 0.18 and r²SCAN's by 0.28. Differences within a host missed by 0.14 eV, which is 90% of their mean size, though those over 0.2 eV had the right sign in 93% of pairs. The only three in oxides (Ga₂O₃ and ZnO) were all about 0.4 eV too shallow (34 to 71% of their depth). HSE06's gaps of GaN and AlN are 8% too narrow, and the other hybrids' 5 to 16% too wide. Oxides' gaps may be further off.", "relaxation_energies": "Missed. 20 were too large by 0.17 eV on average (53% of the measured mean), as an offset and not a factor, and the other hybrids' were larger still. In GaN about 0.07 eV of that comes from how the measured ones are defined. Changes within a host were good to 28%, and those over 0.1 eV had the right sign in 96% of pairs. Ten phonon energies were 37% too low, largely as they leave out the ions beyond the cell.", "light": "Missed. All 16 energies were too low, by 0.45 eV on average (17%; DD-r²SCAN's missed by 12% and HISS's by 11%) and by up to 1.3 in ZnO, though changes over 0.2 eV within a host all had the right sign. Ten widths in GaN were within 11% on average, but their order was unreliable.", "cross_sections": "Missed badly. 30 of 44 got a value. The 16 that release under three times their relaxation energy were off by a median factor of 10, and by up to 10⁵. The other 14 were off by a median factor of about 6,000, and by up to 10¹⁰ or more, nearly all too low, as were all 7 at attractive centres.", "barriers": "Missed. The cross-sections' own had a value for only 11, which missed by 0.02 eV on average, or as much as their size. Of the 16 classical barriers on the curves, 8 were under 0.1 eV, and the rest were 0.12 to 2.3 eV. So a high barrier or a small cross-section here doesn't show that the real capture is slow."}, "known_error": "A random sample, of 69 levels of 25 defects, was repeated in HSE06 in a cell about twice as large, at one k-point. In gaps over 2 eV the levels moved by 0.3% of the gap on average, the relaxation energies by 1.5% of their mean and the barriers by 5% of theirs. In narrower gaps those were 1.3%, 7% and 27%, the last mostly in a few cases. Cross-sections typically moved under twofold, but at worst by over 10⁵ (in Ge). By the later, fuller set of those repeats, about one in nine distances between the minima, and one in seven Huang–Rhys factors, moved by 10% or more. Searching 26 crossings in all coordinates changed their barriers by about 20% of their mean, and lowered 5 by over 0.1 eV. In a small cell, VASP's HSE06 repeated 172 sums of the two relaxation energies to 0.3% of their mean in the wider gaps, and to 0.5% in the narrower. In one more it ended in another electronic state, and was 55% higher. A barrier that rests on an extended curve is rough. Searching 61 defects again, with three times the random moves, found a lower state at 7 of their 183 stable charges (4%).", "definitions": "Q is the mass-weighted distance along the straight line from the higher charge's minimum (x = 0) to the lower's (x = 1). A charge's relaxation energy is its energy at the other's structure above its own minimum. Its phonon energy is from the cell's curvature along Q about that minimum, and its Huang–Rhys factor counts the phonons in its relaxation. A barrier on the curves is the least classical energy at which the two states meet, with the carrier at its band's edge. Tunnelling or a crossing off the line can make a real activation energy far lower, and a repulsive centre's field adds to it. Marcus's is (released − λ)²/4λ, for the mean relaxation energy λ, where the two are within twofold. A capture is inverted if it releases more than the final charge's relaxation energy. Light's energies are vertical ones, between the level and that band's edge. They're given where they lie in the gap and both charges keep the carrier on the defect, and don't show that it glows. A width is at half height, for a Gaussian. It takes one vibration along the line for all those in the cell, and so is narrower than they would give wherever soft and stiff ones both take part. A cross-section is for direct capture by many phonons alone, into one final structure, and is the coefficient over √(3kT/m), with the density-of-states mass. It leaves out capture through excited or hydrogen-like states, other vibrations, Auger capture and light, so a real one can be far larger. The carrier is taken to be in its band, though many oxides trap holes by themselves. A host's atom between the sites, with an empty site beside it, has sometimes just swung aside by about 1 Å, with its bonds whole. A small v is a vacancy.", "notes_with_values_in_HSE06_unless_they_name_another_method": ["Some of these results are doubtful; see the notes after them."], "band_gap_eV": {"HSE06": 1.35, "DD-r²SCAN": 1.35, "HISS": 1.72, "r²SCAN": 0.96}, "level_above_valence_band_eV": {"HSE06": 0.56, "DD-r²SCAN": 0.48, "HISS": 0.74, "r²SCAN": 0.3}, "distance_between_the_minima_u½Å": {"HSE06": 4.18, "DD-r²SCAN": 3.99, "HISS": 4.69, "r²SCAN": 2.44}, "longest_move_of_an_atom_Å": {"HSE06": 0.42, "DD-r²SCAN": 0.39, "HISS": 0.47, "r²SCAN": 0.2}, "part_of_each_relaxation_energy_from_ions_beyond_the_cell_eV": 0.01, "states": [{"charge": 0, "net_spin_μB": 0, "structure_in_HSE06": "One Ga lies 0.56 Å from a 4-fold site of As, with 1 B at 2.10 Å and 2 Ga at 2.46 Å. One B lies on a 4-fold site of Ga, with 1 Ga at 2.10 Å and 3 As at 2.14 to 2.15 Å. Those two atoms are 2.10 Å apart.", "relaxation_energy_eV": {"HSE06": 0.24, "DD-r²SCAN": 0.18, "HISS": 0.36, "r²SCAN": 0.11}, "phonon_energy_meV": {"HSE06": 11, "DD-r²SCAN": 10, "HISS": 13, "r²SCAN": 11}, "Huang_Rhys_factor": {"HSE06": 21.0, "DD-r²SCAN": 17.0, "HISS": 28.0, "r²SCAN": 9.0}}, {"charge": -1, "net_spin_μB": 1, "structure_in_HSE06": "One Ga lies 0.45 Å from a 4-fold site of As, with 1 B at 2.12 Å and 3 Ga at 2.45 to 2.61 Å. One B lies on a 4-fold site of Ga, with 1 Ga at 2.12 Å and 3 As at 2.14 to 2.15 Å. Those two atoms are 2.12 Å apart.", "relaxation_energy_eV": {"HSE06": 0.52, "DD-r²SCAN": 0.49, "HISS": 0.64, "r²SCAN": 0.21}, "phonon_energy_meV": {"HSE06": 19, "DD-r²SCAN": 19, "HISS": 19, "r²SCAN": 18}, "Huang_Rhys_factor": {"HSE06": 27.0, "DD-r²SCAN": 26.0, "HISS": 34.0, "r²SCAN": 11.0}}], "electron_capture": {"reaction": "B_Ga–Ga_As(0) + e⁻ → B_Ga–Ga_As(-1)", "centre": "neutral", "energy_released_eV": {"HSE06": 0.79, "DD-r²SCAN": 0.86, "HISS": 0.98, "r²SCAN": 0.65}, "barrier_rests_on_an_extended_curve_in": "HSE06, DD-r²SCAN and HISS", "barrier_on_the_curves_eV": {"HSE06": 0.03, "DD-r²SCAN": 0.05, "HISS": 0.04, "r²SCAN": 0.11}, "Marcus's_barrier_eV": {"HISS": 0.11, "r²SCAN": 0.38}, "emitted_light_eV": {"HSE06": 0.27, "DD-r²SCAN": 0.38, "HISS": 0.34, "r²SCAN": 0.45}, "its_width_at_0_K_eV": {"DD-r²SCAN": 0.23, "HISS": 0.22, "r²SCAN": 0.16}, "absorbed_light_that_frees_the_carrier_eV": {"HSE06": 1.03, "DD-r²SCAN": 1.04, "HISS": 1.34, "r²SCAN": 0.76}, "doubts_on_the_cross_section": "With the coupling at B_Ga–Ga_As(0) instead, HSE06 gives 1.4e-17 cm².", "direct_multiphonon_cross_section_at_300_K_cm²": {"HSE06": 3.7e-16, "DD-r²SCAN": 1.7e-16, "HISS": 2.5e-16, "r²SCAN": 1.8e-17}, "its_range_among_the_hybrids_in_decades": 0.3, "in_HSE06": {"coupling_eV_per_u½Å": 0.0042, "coupling_taken_at": "B_Ga–Ga_As(-1)", "Sommerfeld_factor_at_300_K": 1.0, "coefficient_at_300_K_cm³_per_s": 1.7e-08, "cross_section_cm²": {"150 K": 2.8e-16, "450 K": 3.5e-16}, "its_activation_energy_near_300_K_eV": 0.0}}, "hole_capture": {"reaction": "B_Ga–Ga_As(-1) + h⁺ → B_Ga–Ga_As(0)", "centre": "attractive", "energy_released_eV": {"HSE06": 0.56, "DD-r²SCAN": 0.48, "HISS": 0.74, "r²SCAN": 0.3}, "barrier_rests_on_an_extended_curve_in": "HSE06, DD-r²SCAN, HISS and r²SCAN", "barrier_on_the_curves_eV": {"HSE06": "0.2 to 0.3, by where the extension begins", "DD-r²SCAN": "0.2 to 0.4, by where the extension begins", "HISS": "0.2 to 0.3, by where the extension begins", "r²SCAN": 0.16}, "Marcus's_barrier_eV": {"HISS": 0.03, "r²SCAN": 0.03}, "emitted_light_eV": {"HSE06": 0.32, "DD-r²SCAN": 0.3, "HISS": 0.38, "r²SCAN": 0.19}, "its_width_at_0_K_eV": {"HSE06": 0.11, "DD-r²SCAN": 0.09, "HISS": 0.13, "r²SCAN": 0.09}, "absorbed_light_that_frees_the_carrier_eV": {"HSE06": 1.08, "DD-r²SCAN": 0.97, "HISS": 1.38, "r²SCAN": 0.51}, "doubts_on_the_cross_section": "An attractive centre often captures much faster through its hydrogen-like states.", "direct_multiphonon_cross_section_at_300_K_cm²": {"r²SCAN": 5.6e-15}, "in_HSE06": {"coupling_eV_per_u½Å": 0.022, "coupling_taken_at": "B_Ga–Ga_As(0)", "Sommerfeld_factor_at_300_K": 4.5}}, "agreement_between_methods": {"the_level_lies": {"in the gap's lower half": "HSE06, DD-r²SCAN, HISS and r²SCAN"}, "the_electron's_capture_is": {"inverted": "HSE06, DD-r²SCAN, HISS and r²SCAN"}, "the_hole's_capture_is": {"inverted": "HSE06, DD-r²SCAN, HISS and r²SCAN"}, "range_of_λ_among_the_hybrids_as_percent_of_its_mean": 41}, "atoms_in_HSE06": {"orbital_that_takes_the_carrier": "By Löwdin's projections at x = 0.5 and one k-point, which can make like atoms differ, it has 24% on Ga4 (mostly p) and 21% on Ga1 (mostly p), and 13% on the half of the atoms that is furthest from the defect.", "bonds_and_near_distances_that_change_most_Å_from_0_to_-1": ["Ga4–Ga1 3.201 → 2.610", "Ga4–As6 2.394 → 2.456", "Ga4–As4 2.414 → 2.473", "Ga4–As5 2.414 → 2.473", "As4–Ga5 2.504 → 2.463", "Ga6–As5 2.504 → 2.463"], "columns": "atom | place at x = 0, in Å from the defect's middle | move to x = 1, in Å | moments at x = 0 and 1, in μB | Bader charges likewise", "nearest_atoms": ["Ga1 | -0.56 0.70 -0.56 | -0.10 -0.10 -0.10 | 0.00 0.21 | 0.27 0.20", "B1 | 0.56 -0.70 0.56 | -0.02 0.02 -0.02 | 0.00 0.00 | 0.00 0.02", "As1 | 1.78 -1.89 -0.73 | -0.02 0.01 -0.01 | 0.00 0.00 | -0.65 -0.65", "As2 | -0.73 -1.89 1.78 | -0.01 0.01 -0.02 | 0.00 0.00 | -0.65 -0.65", "As3 | 1.76 0.61 1.76 | -0.01 0.00 -0.01 | 0.00 0.01 | -0.65 -0.65", "Ga2 | 0.41 2.06 -2.36 | -0.01 0.01 0.04 | 0.00 0.04 | 0.51 0.52", "Ga3 | -2.36 2.05 0.41 | 0.04 0.01 -0.01 | 0.00 0.04 | 0.51 0.52", "Ga4 | -2.58 -0.74 -2.58 | 0.25 0.21 0.26 | 0.00 0.21 | 0.71 0.59", "As4 | -0.89 -2.00 -3.76 | -0.05 0.00 0.00 | 0.00 0.06 | -0.80 -0.80", "As5 | -3.76 -2.00 -0.89 | 0.00 0.00 -0.05 | 0.00 0.06 | -0.80 -0.80", "As6 | -3.82 0.89 -3.82 | 0.05 -0.06 0.05 | 0.00 0.02 | -0.80 -0.81", "Ga5 | -2.36 -3.43 -5.19 | 0.01 0.01 0.01 | 0.00 0.02 | 0.80 0.80", "Ga6 | -5.19 -3.43 -2.36 | 0.01 0.01 0.01 | 0.00 0.02 | 0.80 0.80"]}, "curves_in_HSE06": {"columns": "x | Q in u½Å | the cell's energy in eV above its own minimum, of B_Ga–Ga_As(0) | of B_Ga–Ga_As(-1). Brackets mark a point that the curve leaves out, as one charge's electrons are changing their state there or before it, and a dash one that wasn't obtained.", "points": ["-2.65 | -11.07 | 2.588 | –", "-1.99 | -8.33 | 1.410 | –", "-1.38 | -5.78 | 0.636 | (1.634)", "-0.72 | -3.01 | 0.155 | (1.188)", "0.00 | 0.00 | 0.000 | 0.502", "0.25 | 1.04 | 0.015 | 0.304", "0.50 | 2.09 | 0.057 | 0.147", "0.75 | 3.13 | 0.125 | 0.040", "1.00 | 4.18 | 0.226 | 0.000", "1.48 | 6.18 | (0.619) | 0.220", "1.75 | 7.32 | (1.056) | 0.627", "2.05 | 8.57 | – | 1.600", "2.24 | 9.33 | – | 2.668"]}, "host_crystal": {"primitive_cell_Å": ["2.8340 -2.8341 0.0000", "-2.8340 0.0000 -2.8340", "2.8340 2.8341 0.0000"], "supercell_matrix": [[3, 6, 3], [3, 0, 3], [3, 0, -3]], "nearest_image_Å": 17, "means_over_directions_in_r²SCAN": {"optical_permittivity": 11.67, "static_permittivity": 13.6, "mean_longitudinal_optical_phonon_meV": 36}, "masses_of_one_band_and_valley_in_HSE06": {"electron": {"density_of_states": 0.061, "harmonic_mean": 0.061}, "hole": {"density_of_states": 0.58, "harmonic_mean": 0.13}}}, "notes_on_the_results": {"notes_with_values_in_HSE06_unless_they_name_another_method": ["In the search for starts B_Ga–Ga_As(0) had another spin within 0.1 eV, so its spin is undecided.", "In r²SCAN the search's lowest B_Ga–Ga_As(0) had a net spin of 2 μB, but that method's values here are at HSE06's spin.", "In this host bonds that should be equal can come out slightly unequal. "]}, "run_times": ["HSE06 relaxation and search for lower electronic states in our DFT code, 3 runs (216 atoms): 25 to 37 s each on one H100.", "HSE06 in our DFT code: both charges' relaxations, the points of both curves, and the searches for lower electronic states (216 atoms): 294 s on one H100.", "HSE06 relaxation of the perfect supercell, and band edges in the primitive cell, in our DFT code (216 atoms): 13 s on one H200.", "HSE06 electron–phonon couplings with the band edges in our DFT code (216 atoms): 183 s on one H100.", "DD-r²SCAN in our DFT code: both charges' relaxations, the points of both curves, and the searches for lower electronic states (216 atoms): 357 s on one H100.", "DD-r²SCAN relaxation of the perfect supercell, and band edges in the primitive cell, in our DFT code (216 atoms): 17 s on one H100.", "HISS in our DFT code: both charges' relaxations, the points of both curves, and the searches for lower electronic states (216 atoms): 356 s on one H100.", "HISS relaxation of the perfect supercell, and band edges in the primitive cell, in our DFT code (216 atoms): 24 s on one H100.", "r²SCAN in our DFT code: both charges' relaxations, the points of both curves, and the searches for lower electronic states (216 atoms): 2,902 s on 32 vCPUs (Intel Xeon 6975P-C).", "r²SCAN relaxation of the perfect supercell, and band edges in the primitive cell, in our DFT code (216 atoms): 34 s on 32 vCPUs (AMD EPYC)."]}